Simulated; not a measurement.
{"formula": "Ge(TeO3)2", "space_group": "P2_1/c", "property": "point defect", "of": {"defect": "Ge on Te's site"}, "method": {"name": "r²SCAN supercell at one k-point, searched from several starting structures in PBEsol, corrected for its size, and set against HSE06's band edges", "program": "VASP 6.6.1, with our DFT code for the band edges and the permittivity, and pydefect 0.10.1 for the correction", "known_error": "This sort of defect wasn't checked systematically, but donors' levels deeper than 0.1 eV were 0.4 eV from measured ones on average, and anion vacancies' 0.6 eV; formation energies were 0.5 eV off for Schottky and Frenkel pairs, nearly all in halides, and a like calculation of neutral oxygen vacancies was 0.8 eV off."}, "notes": ["Charges from 0 to −2 were calculated, in a supercell of 72 atoms whose images lie 10.5 Å apart. There, at one mean-value k-point, away from Γ, VASP relaxed eight defect structures with PBEsol, and then, with r²SCAN, the best at each charge that the defect held. A relaxation stops, often at its first step in the second functional, once it is predicted to gain under 4 meV more in the first or 8 meV in the second, and that gain is counted. One that runs out of steps may have up to 50 meV left. The size correction (after Kumagai and Oba) uses a static permittivity of 7.6 to 9.2 by axis.", "The remaining notes are on the crystal's structure and ground state.", "The gap in r²SCAN is typically 20 to 30% too narrow, by our tests."], "caution": "Some of these results are doubtful; see the notes after them.", "values": {"host_band_gap_eV": 5.38, "stable_charges": [0, -1, -2], "further_charges_may_be_stable": true, "transition_levels": [{"charges": "0/-1", "above_valence_band_eV": 3.02, "below_conduction_band_eV": 2.36}, {"charges": "-1/-2", "above_valence_band_eV": 3.99, "below_conduction_band_eV": 1.39}], "formation_energy_with_fermi_level_at_valence_band_top_eV": {"0": 2.51, "-1": 5.53, "-2": 9.52}, "formation_energy_with_fermi_level_in_mid_gap_eV": 2.51, "growth_for_these_energies": {"favours_the_defect": "most", "chemical_potentials_from_elements_at_0_K_eV": {"Ge": -3.25, "Te": -1.03}, "in_equilibrium_with": ["solid GeO₂ from the Materials Project"]}, "opposite_growth": {"chemical_potentials_from_elements_at_0_K_eV": {"Ge": -2.4, "Te": 0.0}, "in_equilibrium_with": ["solid TeO₂ from the Materials Project"], "adds_to_formation_energy_eV": 0.17}, "unpaired_electrons": {"0": 0, "-1": 1, "-2": 0}, "capture_of_a_carrier": {"charge_before": -1, "captures": "hole", "zero_phonon_line_eV": 3.02, "relaxation_energy_eV": 1.3, "mean_phonon_energy_meV": 49, "huang_rhys_factor": 26.4, "classical_barrier_to_nonradiative_capture_eV": 0.56, "emission_peak_if_radiative_eV": 1.72, "emission_width_at_300_K_eV": 0.69}}, "structure": {"cell": {"a": 5.249, "b": 7.129, "c": 8.955, "beta": 124.51}, "sites": [["Ge", "2a", 0, 0, 0], ["Te", "4e", 0.3, 0.1565, 0.7804], ["O", "4e", 0.1867, 0.0877, 0.2383], ["O", "4e", 0.2742, 0.7076, 0.588], ["O", "4e", 0.2882, 0.1477, 0.9887]], "relaxed_in": "r²SCAN", "starting_structure": "a measured one from the Crystallography Open Database"}, "ground_state": {"method": "r²SCAN", "program": "our DFT code", "energy_above_hull_meV_per_atom": 0, "magnetic_order": "none"}, "notes_on_the_results": {"notes": ["Aligned by the mean electrostatic potential, HSE06's valence-band top lies 0.62 eV below r²SCAN's, and its conduction-band bottom 0.30 eV above r²SCAN's, whose gap is 4.46 eV with the supercell's settings. These values leave out spin–orbit coupling, which narrows the ground state's gap by 0.09 eV. Unless it is said below, a deep level stays put while those edges move, so its depth changes by that edge's shift.", "At a charge of −2, it has 3 O at 1.91 to 2.02 Å, where Te had 3 O at 1.89 Å. At a charge of −1, with one unpaired electron and 48% of the atoms' spin on one Ge, it has 3 O at 1.80 to 1.83 Å, where Te had 3 O at 1.89 Å, and lies 0.4 Å off the site. At a charge of 0, it has 3 O at 1.71 Å, where Te had 3 O at 1.89 Å, and lies 0.9 Å off the site.", "At a charge of −1 the defect can capture a hole from the valence-band top, which frees 3.02 eV. The atoms then move, by 5.1 amu^½ Å in mass-weighted distance, and give 1.30 eV to phonons, so the emission peaks at 1.72 eV. Of that relaxation, 0.28 eV is the correction for the cell's size, mostly for the ions' polarisation beyond it. The motion and its forces are only those within the cell. By the forces that set off that motion, the phonons' mean energy is 49 meV, and so the Huang–Rhys factor is 26. That makes the band 0.60 eV wide at half its height in the cold, and 0.69 eV at 300 K. The two states' parabolas cross 0.56 eV up, which is the classical barrier to capture without light. Any error in HSE06's gap passes into these energies. Stiff modes rule the phonons' mean energy, so the Huang–Rhys factor is a lower bound. The hole is taken from its band's edge, though by this method it first traps itself in this crystal, by 0.50 eV, which would lower the zero-phonon line by as much. In our tests in GaN, this method's emission peaks were 0.15 to 0.9 eV too low.", "No run was made at a positive charge, since the search stops where PBEsol shows no level of the defect's own for more holes, so such a state isn't ruled out.", "O₂ is taken as no richer than at 1000 K and 1 bar, and all else is at 0 K. With the Fermi level less than 0.62 eV below the conduction-band bottom its energy is below zero, so it would form until it had pushed the Fermi level back.", "Only the nearest neighbours are listed, so longer bonds may be left out. HSE06 often makes so wide a gap too narrow, by a few tenths of an eV or, in the widest, by over 2 eV, so levels may lie further from one edge or both than is given, and one just inside the true gap may be missed. The edges' error also passes into the formation energies of charged states, and of those with a shallow or localised carrier."]}, "run_times": {"this_property": ["Our DFT code, r²SCAN single point (18 atoms, 36 k-points): 9 s on 4 vCPUs (AMD EPYC).", "Our DFT code, HSE06 single point with band energies (18 atoms, 24 k-points, bands at 4 k-points): 73 s on 16 vCPUs (AMD EPYC).", "Our DFT code, r²SCAN single point with band energies (18 atoms, 64 k-points, bands at 4 k-points): 19 s on 4 vCPUs (AMD EPYC).", "Our DFT code, r²SCAN DFPT Γ-point phonons, permittivity and Born charges with their ground state (18 atoms, 36 k-points, further k-points of its own for the field's response): 38 s on 16 vCPUs (AMD EPYC).", "pydefect, finite-size charge corrections, 8 runs: 2 to 3 s each on 4 vCPUs (AMD EPYC), summing to 18 s.", "Its runs, timed or not, include those on the perfect crystal, and any on an element, but not those behind its hull of competing phases."]}}